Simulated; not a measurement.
{"material": "amorphous Sb₃₇Ge₃₁Se₃₂", "nominal_atomic_percent": {"Ge": 31.0, "Sb": 37.0, "Se": 32.0}, "how_its_cells_were_made": "A learned potential (a NEP) cooled 6 melts of about 100 atoms (starting temperature 1200 K) at 0.7 K/ps, under 0.3 GPa, and another, PET-MAD, annealed them. VASP, in r²SCAN+rVV10 without spin, then relaxed each glass's atoms and volume at 0 K. The melts were cooled under a load, which was chosen to bring six trial glasses near their measured densities. So fast a quench leaves more disorder than a real glass has, and the composition may really crystallise or unmix.", "cells": 6, "density": {"method": "The volume that VASP's r²SCAN+rVV10 gave after the learned potential's quench.", "known_error": "It was about 4% under the measured density in 32 chalcogenide glasses and films.", "g_per_cm3": 5.35}, "thermal_conductivity": {"method": "Calculated by the harmonic theory of Allen and Feldman, in r²SCAN+rVV10 without spin, by our plane-wave PAW DFT code. That relaxed each cell's atoms again at its volume, to 0.003 eV/Å, and found its force constants by perturbation theory, at 300 eV and Γ. They were interpolated to 4×4×4 wavevectors. The long-ranged forces of the Born charges are left out in every cell, where the filled and empty levels at that k-point, which may be a defect's, lie within 0.5 eV, and the levels there are smeared by 0.05 eV. A mode's diffusivity sums its couplings to the others by the heat flux, and we gave that sum's delta function a Gaussian's standard deviation of 0.36 to 0.4 meV, which is four spacings of the lower half of the modes. The modes have Bose–Einstein statistics, and the structure is frozen at every temperature. Anharmonicity, the long free paths of sound waves, any electrons' heat and a film's interfaces are left out.", "known_error": "It usually reads low, and it failed its check on changes. For about 35 chalcogenide glasses and films at room temperature, it gave a median of about 0.75 of the measured value, and 0.6 to 1.15 for eight in ten. Most bulk selenides read about 0.7, as did Ge₂Sb₂Te₅, the best-measured film, while one laboratory's films and two Te-rich glasses mostly read high. It followed the changes among bulk Ge–Ga–Se glasses, but among like tellurides it did worse than assuming none. Other temperatures are unchecked, and many such glasses soften or crystallise below 600 K.", "numerical_tests": "In tests on about ten chalcogenide cells, another k-point moved the value at 300 K by up to 4%, and the recommended 500 eV by about 1% at most. Leaving out the Born charges' forces lowered it by 2 to 6%. VASP's force constants, with our own sum, gave 7% more in one cell. Twice the atoms moved GeSe₂'s by −1 ± 3%.", "at_300_k_w_per_m_k": 0.169, "its_standard_error_over_the_cells": 0.003, "by_cell_at_300_k_w_per_m_k": {"1": 0.172, "2": 0.163, "3": 0.174, "4": 0.166, "5": 0.179, "6": 0.163}, "thermal_diffusivity_at_300_k_mm2_per_s": 0.123, "by_temperature_w_per_m_k": {"100 K": 0.156, "150 K": 0.164, "200 K": 0.167, "250 K": 0.169, "300 K": 0.169, "400 K": 0.17, "500 K": 0.171, "600 K": 0.171}}, "minimum_thermal_conductivity": {"method": "Cahill and Pohl's formula, for comparison, with the speeds of sound from Voigt's averages of VASP's r²SCAN+rVV10 elastic constants. For those a learned potential proposed how the ions follow a strain.", "known_error": "It reads high. For about 35 chalcogenides, the value at 300 K was a median 1.3 times the measured one, and 1.1 to 2.1 for eight in ten. Such cells' Young's moduli average about 14% under the measured ones, so the speeds are probably a little low.", "longitudinal_and_transverse_speeds_km_per_s": [2.78, 1.54], "at_300_k_w_per_m_k": 0.34, "at_high_temperature_w_per_m_k": 0.35}, "thermodynamics": {"method": "Our harmonic sums over the same r²SCAN+rVV10 modes of our DFT code, at constant volume.", "known_error": "They weren't checked against measurements. They leave out anharmonicity, expansion, the glass transition and the configurational entropy.", "heat_capacity_j_per_g_k": {"100 K": 0.198, "150 K": 0.231, "200 K": 0.246, "250 K": 0.253, "300 K": 0.258, "400 K": 0.262, "500 K": 0.265, "600 K": 0.266}, "vibrational_entropy_at_300_k_j_per_k_and_mole_of_atoms": 42.6, "zero_point_energy_mev_per_atom": 23.9}, "vibrations": {"method": "Our sums over the same harmonic r²SCAN+rVV10 modes and Allen–Feldman diffusivities of our DFT code, with the cells pooled. A participation ratio is 1 where all atoms share a mode's energy equally.", "known_error": "They weren't checked against measurements. In four cells of various glasses, VASP's wavenumbers agreed within about 5 cm⁻¹ (root mean square). So small a cell describes the lowest band poorly, and overstates a localised mode's participation ratio.", "columns": ["per cent of the modes", "their mean diffusivity in mm²/s", "per cent of the conductivity at 300 K", "their mean participation ratio at Γ"], "by_wavenumber_per_cm": {"0 to 20": [1.7, 0.605, 8.5, 0.33], "20 to 40": [8.0, 0.333, 22.6, 0.45], "40 to 60": [12.2, 0.239, 24.7, 0.48], "60 to 80": [13.0, 0.179, 19.6, 0.49], "80 to 100": [10.1, 0.125, 10.6, 0.41], "100 to 120": [6.2, 0.074, 3.8, 0.29], "120 to 140": [5.9, 0.049, 2.4, 0.22], "140 to 160": [8.0, 0.04, 2.6, 0.19], "160 to 180": [6.7, 0.032, 1.7, 0.16], "180 to 200": [6.4, 0.024, 1.2, 0.13], "200 to 220": [7.1, 0.019, 1.1, 0.12], "220 to 240": [5.7, 0.015, 0.6, 0.1], "240 to 260": [4.4, 0.011, 0.4, 0.09], "260 to 280": [3.2, 0.006, 0.2, 0.06], "280 to 300": [1.2, 0.002, 0.0, 0.04], "300 to 320": [0.2, 0.001, 0.0, 0.03]}}, "run_times": ["r²SCAN+rVV10 relaxation, perturbation theory and Allen–Feldman sums in our DFT code, 6 runs (97 to 103 atoms): 837 to 1,035 s each on 16 vCPUs (AMD EPYC)."]}